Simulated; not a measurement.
{"formula": "NaGa2PaI8", "space_group": "P2/m", "property": "Bader charges", "method": {"name": "r²SCAN+rVV10, with Bader's analysis of the density", "program": "our DFT code", "known_error": "In our tests on over 100 crystals, our DFT code's and VASP's mean charges of an element differed by 0.01 e in the median, and by about 0.3 e at most, in perchlorates, where our DFT code's match a calculation with all the electrons."}, "notes": ["Sites are numbered by element in the order of the structure's list, and are given only where an element's atoms differ by 0.05 e or more.", "A Bader charge is not an oxidation state: in a salt it's usually smaller, and in an alloy it also counts how the atoms share the space.", "Our own script averages the atoms' charges, and gives any maximum of the density on a bond between two like atoms of a non-metal or metalloid to those atoms.", "The values leave out spin–orbit coupling.", "The remaining notes are on the crystal's structure and ground state.", "Few compounds of Pa have been made, so a missing competing phase is likelier than usual.", "Where empty 5f levels set the gap, that in r²SCAN+rVV10 can be far narrower than a hybrid functional's, and we haven't tested it against measurement.", "With spin–orbit coupling a gap in r²SCAN+rVV10 is usually too narrow, so it needn't be nearer the real one than the gap without."], "structure": {"cell": {"a": 7.093, "b": 8.954, "c": 7.665, "beta": 90.55}, "sites": [["Na", "1a", 0, 0, 0], ["Ga", "2l", 0.5, 0.2293, 0.5], ["Pa", "1b", 0, 0.5, 0], ["I", "2m", 0.2542, 0, 0.342], ["I", "2n", 0.221, 0.5, 0.3231], ["I", "4o", 0.2504, 0.2664, 0.8534]], "relaxed_in": "r²SCAN+rVV10", "starting_structure": "a calculated one from the Alexandria database"}, "values": {"mean_charges_e": {"Na": 0.87, "Ga": 0.57, "Pa": 2.12, "I": -0.52}, "charges_of_unlike_sites_e": {"I1": -0.58, "I2": -0.45, "I3": -0.52}, "mean_basin_volumes_Å3": {"Na": 10.2, "Ga": 23.6, "Pa": 21.1, "I": 50.5}}, "ground_state": {"method": "r²SCAN+rVV10", "program": "our DFT code", "energy_above_hull_meV_per_atom": 86, "magnetic_order": "none"}, "run_times": {"this_property": ["Our DFT code, r²SCAN+rVV10 single point with Bader charges (12 atoms, 90 k-points): 45 s on 16 vCPUs (Intel Xeon)."]}}